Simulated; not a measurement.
{"formula": "Tl2UO2S2", "space_group": "C2/m", "property": "Bader charges", "method": {"name": "r²SCAN+rVV10, with Bader's analysis of the density", "program": "our DFT code", "known_error": "In our tests on over 100 crystals, our DFT code's and VASP's mean charges of an element differed by 0.01 e in the median, and by about 0.3 e at most, in perchlorates, where our DFT code's match a calculation with all the electrons."}, "notes": ["A Bader charge is not an oxidation state: in a salt it's usually smaller, and in an alloy it also counts how the atoms share the space.", "Our own script averages the atoms' charges, and gives any maximum of the density on a bond between two like atoms of a non-metal or metalloid to those atoms.", "The values leave out spin–orbit coupling.", "The remaining notes are on the crystal's structure and ground state.", "Without spin–orbit coupling, a narrow gap in r²SCAN+rVV10 of a compound of Sb, Te, Hg or Tl can be too wide as well as too narrow.", "With spin–orbit coupling a gap in r²SCAN+rVV10 is usually too narrow, so it needn't be nearer the real one than the gap without."], "structure": {"cell": {"a": 12.053, "b": 4.08, "c": 7.61, "beta": 120.61}, "sites": [["Tl", "4i", 0.1708, 0, 0.6734], ["U", "2a", 0, 0, 0], ["O", "4i", 0.1673, 0, 0.0607], ["S", "4i", 0.4417, 0, 0.7301]], "relaxed_in": "r²SCAN+rVV10", "starting_structure": "a calculated one from the Alexandria database"}, "values": {"mean_charges_e": {"Tl": 0.7, "U": 2.65, "O": -0.99, "S": -1.03}, "mean_basin_volumes_Å3": {"Tl": 28.5, "U": 16.4, "O": 14.9, "S": 28.9}}, "ground_state": {"method": "r²SCAN+rVV10", "program": "our DFT code", "energy_above_hull_meV_per_atom": 61, "magnetic_order": "none"}, "run_times": {"this_property": ["Our DFT code, r²SCAN+rVV10 single point with Bader charges (7 atoms, 240 k-points): 60 s on 4 vCPUs (Intel Xeon)."]}}